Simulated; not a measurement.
{"formula": "Ba5SrAu4", "space_group": "C2/m", "property": "plasma frequency and Fermi velocity", "method": {"name": "r²SCAN", "program": "The DFT code and BoltzTraP2 26.3.1", "known_error": "In our tests on 28 metals, its plasma frequencies missed the measured ones by 13% in the median and were mostly too high, most of all in the magnets Fe and FeSn, at 1.7 and 2.6 times the measured."}, "notes": ["BoltzTraP2 interpolated the bands from 2620 irreducible k-points. The sums over the Fermi surface are at 300 K, without spin–orbit coupling. The plasma frequency is Drude's, unscreened. All electrons are taken to have one mean free path λ, which isn't calculated. Correlations that make electrons heavier are left out."], "values": {"plasma_frequency_eV": 2.31, "rms_fermi_velocity_1e5_m_per_s": 3.66, "resistivity_times_mean_free_path_1e-16_ohm_m2": 35.3, "lowest_plasma_frequency_eV": 2.15, "highest_plasma_frequency_eV": 2.49, "resistivity_times_mean_free_path_along_best_axis_1e-16_ohm_m2": 30.0, "resistivity_times_mean_free_path_along_worst_axis_1e-16_ohm_m2": 40.8}, "structure": {"cell": {"a": 20.308, "b": 4.69, "c": 9.349, "beta": 103.89}, "sites": [["Ba", "2a", 0, 0, 0], ["Ba", "4i", 0.3339, 0, 0.6511], ["Ba", "4i", 0.3374, 0, 0.1766], ["Sr", "2c", 0, 0, 0.5], ["Au", "4i", 0.1658, 0, 0.5898], ["Au", "4i", 0.4994, 0, 0.7449]], "relaxed_in": "r²SCAN", "starting_structure": "a calculated one from the Alexandria database"}, "ground_state": {"method": "r²SCAN", "program": "dft", "energy_above_hull_meV_per_atom": 29, "magnetic_order": "none"}, "notes_on_the_results": {"notes": ["The plasma frequency is 2.49 eV at 4° from c, 2.28 along b and 2.15 at 4° from the normal to the bc plane, with a root mean square of 2.31. On their own k-mesh, these sums have 0.66 states per eV and atom at the Fermi level.", "The resistivity times λ is 30.0 × 10⁻¹⁶ Ω m² at 4° from c, 37.0 along b and 40.8 at 4° from the normal to the bc plane, with a harmonic mean of 35.3."]}, "run_times": {"this_property": ["r²SCAN single point with band energies, 10 runs (10 atoms, 120 k-points): from 11 s (bands at 58 k-points) to 78 s (bands at 1,310 k-points) on 16 vCPUs (AMD EPYC), summing to 6.7 min.", "BoltzTraP2, band interpolation and Boltzmann transport, 5 runs (10 atoms, 6 bands): from 3 s (58 irreducible k-points) to 37 s (2,620 irreducible k-points) on 4 vCPUs (AMD EPYC), summing to 53 s.", "Together these used 1.8 vCPU-hours."]}}